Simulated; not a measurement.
{"formula": "Ca3Fe2Re2O12", "space_group": "P1", "property": "refractive index and optical absorption", "method": {"name": "r²SCAN+U by independent particles, moved to HSE06's gap, without excitons, local fields, phonons or spin–orbit coupling", "program": "dft", "known_error": "We have no test on magnets, and in our tests on 54 other crystals with direct gaps over 1.2 eV, it missed the refractive index measured below the gap by 3% on average."}, "notes": ["In a magnet one shift for all transitions is crude, and those within an ion's own shell, which colour many such crystals, are missing. If p, d or f levels of Re form a band edge, spin–orbit coupling mixes them, which can brighten a weak or forbidden transition, though not one that parity forbids.", "Spin–orbit coupling, which is left out, narrows the band gap by an estimated 0.11 eV, and may move the onsets by as much.", "The onsets share the error of HSE06's gap. In our tests on 44 magnetic insulators of 3d metals, HSE06 missed the measured gap, mostly an edge of absorption, by 0.7 eV on average, and was usually too wide.", "The remaining notes are on the crystal's structure and ground state.", "In our tests on oxides, the gap in r²SCAN with a U missed measured ones by 0.5 eV on average, and was about as often too wide as too narrow.", "With spin–orbit coupling a gap in r²SCAN+U is usually too narrow, so it needn't be nearer the real one than the gap without.", "r²SCAN+U can choose the wrong magnetic order, or give one to a crystal that really has none."], "caution": "Some of these results are doubtful; see the notes after them.", "values": {"refractive_index_at_long_wavelengths": 2.86, "electronic_permittivity": 8.17, "refractive_index_at_589_nm": 2.11, "refractive_index_at_589_nm_by_polarisation": {"at 11° from c": 1.82, "at 38° from a": 2.19, "at 37° from b": 2.29}, "birefringence_at_long_wavelengths": 0.294, "birefringence_at_589_nm": 0.47, "abbe_number": null, "onset_of_direct_absorption_at_1_per_μm_eV": 1.09, "onset_above_band_gap_eV": 0.13, "onset_of_direct_absorption_at_10_per_μm_eV": 1.16, "direct_absorption_at_589_nm_per_μm": 0.47, "efficiency_of_an_ideal_solar_cell_0.5_μm_thick_by_direct_absorption_percent": 24.2}, "structure": {"cell": {"a": 5.359, "b": 5.487, "c": 7.716, "alpha": 90.3, "beta": 90.22, "gamma": 89.65}, "sites": [["Ca", "1a", 0, 0, 0], ["Ca", "1a", 0.0168, 0.1062, 0.5056], ["Ca", "1a", 0.5246, 0.4927, 0.0032], ["Fe", "1a", 0.0106, 0.5503, 0.7468], ["Fe", "1a", 0.5156, 0.0365, 0.2551], ["Re", "1a", 0.0179, 0.5549, 0.258], ["Re", "1a", 0.5048, 0.0424, 0.7442], ["O", "1a", 0.1013, 0.5724, 0.013], ["O", "1a", 0.1836, 0.8486, 0.2885], ["O", "1a", 0.2111, 0.8614, 0.7162], ["O", "1a", 0.2907, 0.3538, 0.2848], ["O", "1a", 0.315, 0.3198, 0.7102], ["O", "1a", 0.428, 0.0743, 0.9892], ["O", "1a", 0.5913, 0.0197, 0.5158], ["O", "1a", 0.6973, 0.7728, 0.8056], ["O", "1a", 0.732, 0.7502, 0.195], ["O", "1a", 0.7956, 0.2444, 0.7912], ["O", "1a", 0.818, 0.2761, 0.207], ["O", "1a", 0.9359, 0.5367, 0.4855]], "relaxed_in": "r²SCAN+U (U = 2.5 eV on Fe)", "starting_structure": "a calculated one from the Materials Project"}, "ground_state": {"method": "r²SCAN+U", "program": "dft", "energy_above_hull_meV_per_atom": 29, "magnetic_order": "antiferromagnetic"}, "notes_on_the_results": {"notes": ["Every transition is moved up by 0.30 eV, which makes the least direct gap 1.05 eV, as in HSE06. The band gap in HSE06 is 0.96 eV, and without phonons nothing is absorbed between the two.", "The transition across r²SCAN+U's least direct gap is weak: its Kane energy 2|p|²/m is 0.02 eV, as a mean over polarisations. The first transition at that point whose mean Kane energy is 1 eV or more lies 2.81 eV higher.", "The polarisations' onsets lie close together: their spread, from where one reaches 1 per μm to where all do, is 0.05 eV.", "Up to 8 eV, the mean ε₂, smoothed by 0.1 eV, has peaks of 9.4 at 1.4 eV, 3.7 at 2.8 eV, 8.4 at 4.2 eV and 2.2 at 6.5 eV.", "Light of 589 nm lies above the direct gap, so the index there is the real part of a complex one, which we haven't tested and which can change fast with the wavelength. The mean index rises by 1.3471 from 656 to 486 nm, for an Abbe number of 0.8, which doesn't count, since the crystal absorbs at or near those wavelengths.", "Sunlight (AM1.5G) offers 50.5 mA/cm² above the band gap of 0.96 eV, of which a film 500 nm thick on a mirror, with no reflection at its front, absorbs 39.5 by direct transitions. With only the radiative loss of a perfect absorber with that gap, a film's efficiency would be 24.2%.", "The remaining notes are on the crystal's structure and ground state.", "The ground state's band edges weren't searched for again with spin–orbit coupling, so its gap with that may be too wide."]}, "run_times": {"this_property": ["HSE06 single point with band energies, 2 runs (38 atoms, 16 k-points, bands at 3 k-points, spin-polarised): 1.9 to 4.5 min each on 16 vCPUs.", "PBEsol+U single point, 2 runs (38 atoms, 8 k-points, spin-polarised): 14 to 23 s each on 4 vCPUs (AMD EPYC 9R45).", "PBEsol+U search for the lowest filling of the orbitals (38 atoms, 8 k-points, spin-polarised, light settings): 2.6 min on 4 vCPUs (Intel Xeon 6975P-C).", "r²SCAN+U single point with independent-particle optics (38 atoms, 96 k-points, 337 bands, k·p interpolation between the k-points, spin-polarised): 7.2 min on 16 vCPUs (Intel Xeon).", "r²SCAN+U single point with independent-particle optics (38 atoms, 96 k-points, 1 k-point for the optics, 117 empty bands, spin-polarised): 3.1 min on 16 vCPUs (AMD EPYC).", "Together these used 4.7 vCPU-hours."]}}